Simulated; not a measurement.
{"formula": "ZrFe4Ge6", "space_group": "I-42m", "property": "orbital make-up of the electronic states", "method": {"name": "r²SCAN, with Löwdin's projections of the states", "program": "our DFT code", "known_error": "In our tests on 61 crystals, our DFT code and VASP agreed within 0.05 eV on a centre and 1 point on a share nine times in ten, but another choice of orbitals often changes a share by 10 to 60% of itself, and typically moves a centre by 0.1 eV, or by 0.3 for an early metal's d and 0.7 for a metal's p."}, "notes": ["Our DFT code projects the states on free atoms' orbitals, made orthogonal by Löwdin's method, and our own script averages over energy, so counts and shares are approximate.", "A shell's centre is the mean energy of the middle 80% of its filled states, over all its element's atoms, and its marks are the means around their 10% and 90% points. Its count includes its share of the bonds, so a formally empty shell has one too.", "Energies are from the Fermi level, and states are counted down to −12 eV, or −17 for Zr 4d, Ge 4s and Ge 4p. A shell may have gaps between its marks, so its centre is a mean and needn't be a level. Weight in a distant band can pull a mark far out, and the centre too.", "Densities of states are of both spins, and are converged to about 5%, except beside narrow peaks and in dips. Those at the Fermi level are averaged over about 0.1 eV, so beside a steep edge they take in its tail.", "The rest of the states lies in shells that aren't named, such as most elements' outer s, or in no orbital, as between the atoms. Most metals' empty p shells aren't projected on, so their neighbours' counts and shares take in part of that weight.", "The remaining notes are on the crystal's structure and ground state.", "r²SCAN puts the magnetic metals Cr, Fe and Co too low in energy beside many of their compounds, so one that has been made can seem unstable, most of all where that element is among its competing phases.", "r²SCAN can give a metal moments that are too large, or that the real one lacks, and can choose the wrong order."], "caution": "The crystal's structure or ground state is in some doubt; see the notes after the results.", "structure": {"cell": {"a": 6.119, "c": 8.693}, "sites": [["Zr", "2a", 0, 0, 0], ["Fe", "8i", 0.1718, 0.1718, 0.4199], ["Ge", "4c", 0, 0.5, 0], ["Ge", "8i", 0.1779, 0.1779, 0.706]], "relaxed_in": "r²SCAN", "starting_structure": "a calculated one from the Alexandria database"}, "values": {"filled_shells": {"Zr 4d": {"electrons_per_atom": 2.9, "centre_eV": -2.75, "lower_mark_eV": -7.4, "upper_mark_eV": -0.8}, "Fe 3d": {"electrons_per_atom": 7.1, "centre_eV": -2.03, "lower_mark_eV": -4.4, "upper_mark_eV": -0.7}, "Ge 4s": {"electrons_per_atom": 1.4, "centre_eV": -8.95, "lower_mark_eV": -11.5, "upper_mark_eV": -4.1}, "Ge 4p": {"electrons_per_atom": 2.7, "centre_eV": -3.83, "lower_mark_eV": -8.3, "upper_mark_eV": -1.2}}, "states_at_the_fermi_level_per_eV_per_atom": 0.06, "mean_states_per_eV_per_atom_in_ranges_from_the_fermi_level": {"−1.5 to 0 eV": 0.87, "−0.3 to 0 eV": 0.13, "0 to 0.3 eV": 0.23, "0 to 1.5 eV": 0.57}, "shares_at_the_fermi_level_percent": {"Fe 3d": 72, "Ge 4p": 15, "Zr 4d": 10, "Ge 4s": 1, "the rest": 2}, "states_at_the_fermi_level_per_eV_per_atom_of_its_element": {"Zr 4d": 0.064, "Fe 3d": 0.12, "Ge 4s": 0.001, "Ge 4p": 0.017}}, "ground_state": {"method": "r²SCAN", "program": "our DFT code", "energy_above_hull_meV_per_atom": 160, "magnetic_order": "antiferromagnetic"}, "notes_on_the_results": {"notes": ["Within 1.5 eV of the Fermi level the density of states, per eV and atom and averaged over about 0.1 eV, is highest (1.37) at −0.95 eV. Within 1.5 eV of the Fermi level it is lowest (0.059) at −0.05 eV.", "The remaining notes are on the crystal's structure and ground state.", "In its magnetic order, a distortion shifts atoms by up to 0.02 Å, which is averaged out in the structure that is given."]}, "run_times": {"this_property": ["Our DFT code, r²SCAN single point with density of states (11 atoms, 8×8×8 k-mesh, 15×15×15 k-mesh for the density of states, spin-polarised): 6.5 min on 16 vCPUs (AMD EPYC)."]}}